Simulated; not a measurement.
{"formula": "AgMgInF6", "space_group": "P4_2nm", "property": "point defect", "of": {"defect": "Ag on Mg's site"}, "method": {"name": "r²SCAN supercell at one k-point, searched from several starting structures in PBEsol, corrected for its size, and set against HSE06's band edges", "program": "VASP 6.6.1, with our DFT code for the band edges and the permittivity, and pydefect 0.10.1 for the correction"}, "notes": ["Charges from +1 to −3 were calculated, in a supercell of 72 atoms whose images lie 10.1 Å apart. There, at one mean-value k-point, away from Γ, VASP relaxed 22 defect structures with PBEsol, and then, with r²SCAN, the best at each charge that the defect held. A relaxation stops, often at its first step in the second functional, once it is predicted to gain under 4 meV more in the first or 8 meV in the second, and that gain is counted. One that runs out of steps may have up to 50 meV left. The size correction (after Kumagai and Oba) uses a static permittivity of 5.4 to 6.4 by axis.", "Only the nearest neighbours are listed, so longer bonds may be left out.", "The remaining notes are on the crystal's structure and ground state.", "r²SCAN puts Cu's and Ag's filled d levels too high, so such a compound's gap is typically 1 to 2 eV too narrow, and can close."], "caution": "Some of these results are doubtful; see the notes after them.", "values": {"stable_charges": null, "transition_levels": null, "formation_energy_with_fermi_level_at_valence_band_top_eV": null, "formation_energy_with_fermi_level_in_mid_gap_eV": null}, "structure": {"cell": {"a": 5.036, "c": 9.84}, "sites": [["Ag", "2a", 0, 0, 0], ["Mg", "2a", 0, 0, 0.3309], ["In", "2a", 0, 0, 0.6697], ["F", "4c", 0.1721, 0.1721, 0.4954], ["F", "4c", 0.2102, 0.2102, 0.1954], ["F", "4c", 0.2222, 0.2222, 0.8083]], "relaxed_in": "r²SCAN", "starting_structure": "a calculated one from the Alexandria database"}, "ground_state": {"method": "r²SCAN", "program": "our DFT code", "energy_above_hull_meV_per_atom": 39, "magnetic_order": "none"}, "notes_on_the_results": {"notes": ["The band edges are HSE06's, by our DFT code, 3.6 eV apart. Aligned by the mean electrostatic potential, HSE06's valence-band top lies 1.09 eV below r²SCAN's, and its conduction-band bottom 0.49 eV above r²SCAN's, whose gap is 2.03 eV with the supercell's settings. Unless it is said below, a deep level stays put while those edges move, so its depth changes by that edge's shift.", "The defect's levels aren't settled, since at a charge of +1 a run didn't finish or didn't settle.", "The study goes on without counting those runs of the defect, so none of the numbers below is settled. As the Fermi level rises through the gap, the defect's charge goes from 0 to −1, then −3. (0/−1) lies 1.55 eV above the valence-band top and 2.06 eV below the conduction-band bottom. (−1/−3) isn't settled: at a charge of −2, the search for a trapped hole found only one that has at most a quarter of its orbital on any one atom, and whose depth this method can't give. Such a carrier can still be a small polaron that one atom shares with its neighbours. By r²SCAN or r²SCAN+rVV10, with the self-interaction taken out, most that we examined had over two thirds of their orbital on seven atoms. Whatever that state's energy, the charges −1 and −3 cross 3.56 eV above the valence-band top and 0.04 eV below the conduction-band bottom. The charge of −1 may not be stable at all, since the state at a charge of −2 may lie lower.", "At a charge of −1, it has 6 F at 2.26 to 2.50 Å, where Mg had 6 F at 1.99 to 2.03 Å, and lies 0.3 Å off the site, and one F atom has moved 0.9 Å away from the defect's site. At a charge of 0, with one unpaired electron and 37% of the atoms' spin on one Ag, it has 6 F at 2.20 to 2.39 Å, where Mg had 6 F at 1.99 to 2.03 Å. At a charge of −3, it has 4 F at 2.36 to 2.59 Å, 1 Ag at 2.70 Å and 1 In at 2.76 Å, where Mg had 6 F at 1.99 to 2.03 Å (of which 2 F are now 3.15 to 3.60 Å away), and lies 1.0 Å off the site, and one F atom has moved 2.7 Å away from the defect's site.", "Formation energy, not settled: −0.01 eV with the Fermi level in mid-gap (0.25 eV at the valence-band top and −1.90 eV at the conduction-band bottom), under the conditions of growth that favour the defect most, with chemical potentials, counted from the elements at 0 K, of −0.87 eV for Ag and −8.39 eV for Mg, in equilibrium with solid MgF₂ from the Materials Project and solid AgF₂ from the Materials Project. Under the conditions that favour it least, it costs 0.75 eV more. Where the energy is below zero, the defect would form until it had moved the Fermi level. These energies put the crystal 39 meV per atom above its competing phases of other formulas, so it is taken as level with them, which narrows the chemical potentials' range or fixes them.", "At a charge of 0 the defect can capture an electron from the conduction-band bottom, which frees 2.06 eV. Its luminescence isn't settled, since its levels aren't, so these numbers are only for information. The atoms then move, by 6.9 amu^½ Å in mass-weighted distance, and give 0.80 eV to phonons, so the emission peaks at 1.26 eV. Of that relaxation, 0.46 eV is the correction for the cell's size, mostly for the ions' polarisation beyond it. The motion and its forces are only those within the cell. By the forces that set off that motion, the phonons' mean energy is 47 meV, and so the Huang–Rhys factor is 17. That makes the band 0.46 eV wide at half its height in the cold, and 0.54 eV at 300 K. The two states' parabolas cross 0.50 eV up, which is the classical barrier to capture without light. Any error in HSE06's gap passes into these energies.", "At a charge of +1 at least one starting structure didn't settle, or rearranged the whole cell, and is left out. Where Ag has a partly filled d or f shell, its levels are less sure, since r²SCAN misplaces such a shell.", "These further numbers aren't settled. A state at a charge of −2 isn't counted, since a carrier might trap itself more deeply. If it is counted, then by r²SCAN's own states, at +1, 0, −1, −2 and −3, the metastable (−2/−3) lies 0.39 eV below the conduction-band bottom. At a charge of −2 the search for a trapped hole found one that is bound by 3.02 eV, but only 23% of it lies on its leading atom."], "on_the_method": {"known_error": "This sort of defect wasn't checked systematically, but donors' levels deeper than 0.1 eV were 0.4 eV from measured ones on average, and anion vacancies' 0.6 eV; formation energies were 0.5 eV off for Schottky and Frenkel pairs, nearly all in halides, and a like calculation of neutral oxygen vacancies was 0.8 eV off."}}, "run_times": {"this_property": ["Our DFT code, r²SCAN single point (18 atoms, 75 k-points): 11 s on 4 vCPUs (AMD EPYC).", "Our DFT code, HSE06 single point with band energies (18 atoms, 75 k-points, bands at 1 k-point): 77 s on 16 vCPUs (AMD EPYC).", "Our DFT code, r²SCAN single point with band energies (18 atoms, 64 k-points, bands at 4 k-points): 13 s on 4 vCPUs (AMD EPYC).", "Our DFT code, r²SCAN DFPT Γ-point phonons, permittivity and Born charges with their ground state (18 atoms, 64 k-points, further k-points of its own for the field's response): 54 s on 16 vCPUs (AMD EPYC).", "pydefect, finite-size charge corrections, 29 runs: 2 to 4 s each on 4 vCPUs (AMD EPYC), summing to 75 s.", "Its runs, timed or not, include those on the perfect crystal, and any on an element, but not those behind its hull of competing phases."]}}